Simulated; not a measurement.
{"formula": "Ti3V2Al3", "space_group": "Immm", "property": "magnetic moments under pressure", "method": {"name": "r²SCAN, from cells of slightly less and more volume with the shape and atoms relaxed, at 0 K", "program": "dft", "known_error": "In our tests of r²SCAN on three strongly magnetic metals, the net moment's fall with pressure was within 12% of the measured one in two of them, but three times too small in YFe₂, and in 29 crystals whose d ln m/d ln V was 1 or more, another meta-GGA found no magnetic order in half, and typically differed by a factor of two in the rest."}, "notes": ["The remaining notes are on the crystal's structure and ground state.", "r²SCAN can give a metal moments that are too large, or that the real one lacks, and can choose the wrong order."], "values": {"log_moment_slope_with_log_volume": 3.28, "hydrostatic_bulk_modulus_GPa": 119}, "structure": {"cell": {"a": 3.23, "b": 4.379, "c": 17.62}, "sites": [["Ti", "2a", 0, 0, 0], ["Ti", "4j", 0.5, 0, 0.3736], ["V", "4i", 0, 0, 0.2567], ["Al", "2c", 0.5, 0.5, 0], ["Al", "4j", 0.5, 0, 0.137]], "relaxed_in": "r²SCAN", "starting_structure": "a calculated one from the Alexandria database"}, "ground_state": {"method": "r²SCAN", "program": "dft", "energy_above_hull_meV_per_atom": 58, "magnetic_order": "antiferromagnetic"}, "notes_on_the_results": {"notes": ["With 2% less and more volume (steps of 0.02 in ln V), and the shape and atoms relaxed, in the same magnetic order, the pressure changes by +2.48 and −2.29 GPa, which is a bulk modulus of 119 GPa. Each 1% of volume changes a by 0.34%, b by 0.31% and c by 0.35%.", "The integral of the spin density's size, which is 0.53 μB per atom, changes by −6.83% when squeezed and by +6.30% when stretched, so d ln m/d ln V is 3.28."]}, "run_times": {"this_property": ["r²SCAN relaxation in a fixed cell, 8 runs (16 atoms, 352 k-points, spin-polarised): from 16 s (1 step) to 47 s (4 steps) on 16 vCPUs, summing to 3.8 min."]}}